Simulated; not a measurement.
{"formula": "La3PtSn3", "space_group": "C2/m", "property": "plasma frequency and Fermi velocity", "method": {"name": "r²SCAN", "program": "The DFT code and BoltzTraP2 26.3.1", "known_error": "In our tests on 28 metals, its plasma frequencies missed the measured ones by 13% in the median and were mostly too high, most of all in the magnets Fe and FeSn, at 1.7 and 2.6 times the measured."}, "notes": ["BoltzTraP2 interpolated the bands from 2881 irreducible k-points. The sums over the Fermi surface are at 300 K, without spin–orbit coupling. The plasma frequency is Drude's, unscreened. All electrons are taken to have one mean free path λ, which isn't calculated. Correlations that make electrons heavier are left out.", "These are the figures of the magnetic order that is given, and can change much with that order.", "The remaining notes are on the crystal's structure and ground state.", "r²SCAN can give a metal moments that are too large, or that the real one lacks, and can choose the wrong order."], "caution": "The crystal's structure or ground state is in some doubt; see the notes after the results.", "structure": {"cell": {"a": 11.638, "b": 4.731, "c": 15.678, "beta": 110.66}, "sites": [["La", "4i", 0.0306, 0, 0.3842], ["La", "4i", 0.1, 0, 0.9234], ["La", "4i", 0.2468, 0, 0.2401], ["Pt", "4i", 0.2439, 0, 0.6144], ["Sn", "4i", 0.3513, 0, 0.4673], ["Sn", "4i", 0.3796, 0, 0.9221], ["Sn", "4i", 0.4628, 0, 0.7629]], "relaxed_in": "r²SCAN", "starting_structure": "a calculated one from the Alexandria database"}, "values": {"plasma_frequency_eV": 1.68, "rms_fermi_velocity_1e5_m_per_s": 2.47, "resistivity_times_mean_free_path_1e-16_ohm_m2": 52.0, "lowest_plasma_frequency_eV": 1.37, "highest_plasma_frequency_eV": 1.83, "resistivity_times_mean_free_path_along_best_axis_1e-16_ohm_m2": 41.4, "resistivity_times_mean_free_path_along_worst_axis_1e-16_ohm_m2": 68.4, "spin_polarisation_of_current_percent": 3}, "ground_state": {"method": "r²SCAN", "program": "dft", "energy_above_hull_meV_per_atom": 19, "magnetic_order": "ferromagnetic", "kind_of_order_is_decided_in_this_method": false}, "notes_on_the_results": {"notes": ["The plasma frequency is 1.83 eV at 9° from a, 1.81 along b and 1.37 at 9° from the normal to the ab plane, with a root mean square of 1.68.", "The resistivity times λ is 41.4 × 10⁻¹⁶ Ω m² at 5° from the normal to the bc plane, 53.0 along b and 68.4 at 5° from c, with a harmonic mean of 52.0.", "The mean plasma frequency is 1.20 eV for the majority spin and 1.17 eV for the minority spin, which add in squares. In these sums the two spins have 0.12 and 0.39 states per eV and atom, with root-mean-square velocities of 3.64 and 1.97 × 10⁵ m/s. With one relaxation time, the current's spin polarisation is 3%, in favour of the majority spin.", "The remaining notes are on the crystal's structure and ground state.", "The magnetic order is undecided, since the lowest states are too close to rank with confidence."]}, "run_times": {"this_property": ["r²SCAN single point with band energies, 14 runs (14 atoms, 300 k-points, spin-polarised): from 60 s (bands at 64 k-points) to 4.4 min (bands at 577 k-points) on 16 vCPUs (AMD EPYC), summing to 44 min.", "BoltzTraP2, band interpolation and Boltzmann transport, 5 runs (14 atoms, 15 bands): from 3 s (64 irreducible k-points) to 52 s (2,881 irreducible k-points) on 4 vCPUs (AMD EPYC), summing to 70 s.", "Together these used 12 vCPU-hours."]}}